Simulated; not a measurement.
{"reaction": "TaCl4I → TaCl3I + Cl", "what": "Loss of Cl from tetrachloroiodotantalum as a radical, in the gas", "about": "Each species is calculated as one uncharged molecule in vacuum, in its lowest form found, whatever its form in a real solid, liquid or vapour. Molecules are chosen to fill series, and some have never been made.", "series": ["Loss of Cl from TaCl4Z as a radical, in the gas"], "method": {"program": "The DFT code, in Gaussian basis sets, with all electrons and scalar relativity (X2C).", "structures": "Shapes, conformers and spins were searched with the learned potential OrbMol-v2. The lowest few of each spin were then relaxed in PBE0-D3(BJ), which also gave the harmonic vibrations. That used x2c-TZVPPall on C and H, and the energies' basis on other atoms.", "energies": "Single points on those structures, each with a search for lower electronic states, in x2c-TZVPPall (quadruple zeta from K on) with added diffuse functions, and with no counterpoise correction. Open shells are unrestricted, and so is a singlet where that lowers it. Each species has the spin that is lowest in ωB97M-V, which is the main method. ωB97M(2) is a double hybrid. Its second-order term can fail badly for a partly filled d shell, above all in the first row.", "CCSD(T)": "On restricted Hartree–Fock orbitals, in x2c-TZVPPall, plus MP2's change on going to x2c-QZVPPall with added diffuse functions. Hf to Hg instead have cc-pwCVTZ-PP and cc-pwCVQZ-PP, with core potentials. The valence is correlated, with any shells just under it, and the rest is frozen. It isn't extrapolated to a complete basis.", "thermal_terms": "An ideal gas at 1 bar, of rigid rotors with PBE0-D3(BJ)'s unscaled harmonic vibrations. The entropy of modes under about 100 cm⁻¹ is damped by Grimme's formula. Only one conformer counts, so entropies and free energies of floppy molecules are rough. All the methods share these terms, and the spin–orbit shift.", "charges_and_bond_orders": "Intrinsic charges and spin populations come from the DFT code's own form of intrinsic atomic orbitals, and bond orders are Wiberg–Mayer indices in similar orbitals.", "spin_orbit_coupling": "Its shift is that of self-consistent two-component PBE0, in a triple-zeta basis with spin–orbit core potentials on heavy atoms. A light degenerate radical has its first-order lowering instead, and a free F, Cl or Br atom has its hydride's shift plus that lowering (an atom's from the DFT code's built-in PBE atom)."}, "check_against_measurements": "On 30 measured transition metals' bond enthalpies (nearly all to F, Cl or methyl, and none of them to Zr or Hf), ωB97M-V is off by a mean of 18 kJ/mol (4.8%), and passes the marks that were set beforehand. Its changes between like molecules are 23% off, and 47 of the 49 clear ones have the right sign. The other methods' mean errors are PBE0-D3(BJ) 3.7%, r²SCAN-D4 6.2%, ωB97M(2) 5.3%, CCSD(T) 3.8% on 25. CCSD(T)'s leaves out 1 case with a free Cu atom or opposed spins, withheld by a rule made after this check showed that such values can be far off.", "check_of_the_search": "Of 139 random reactions that were searched again, with 2.5 times the effort and other random starts, 0 of 263 species and 2 of 32 saddles came out over 4 kJ/mol lower. The largest fall in a barrier was 41 kJ/mol (13%). The reaction enthalpies moved by a mean of 0.1 kJ/mol (0.04%). That leaves out 1 whose repeat hadn't ended.", "products_less_reactants": {"enthalpy_at_298_K_kJ_per_mol": {"ωB97M-V": 335.5, "PBE0-D3(BJ)": 347.3, "r²SCAN-D4": 358.8, "ωB97M(2)": 347.4, "CCSD(T)": 342.2}, "agreement": "The 5 values agree on its sign. They span 23 kJ/mol, or 7% of ωB97M-V's.", "its_parts_kJ_per_mol": {"ωB97M-V electronic energy": 343.4, "spin–orbit shift": -5.9, "PBE0-D3(BJ) zero-point energy": -4.3, "heating to 298 K": 2.3}, "PBE0-D3(BJ)_entropy_at_298_K_J_per_mol_K": 150, "ωB97M-V_Gibbs_energy_at_1_bar_kJ_per_mol": {"298 K": 291, "500 K": 261, "700 K": 231}, "D3(BJ)_dispersion's_part_of_PBE0's_value_kJ_per_mol": 10.8}, "the_broken_bond_in_PBE0-D3(BJ)": {"ligand": "Cl", "distances_Å": {"Ta–Cl": 2.311}, "bond_order": 0.96, "relaxed_force_constant_N_per_m": 224, "ligand's_intrinsic_charge_e": -0.3, "ligand's_Bader_charge_e": -0.55, "electronic_energy_to_part_the_unrelaxed_fragments_kJ_per_mol": 425, "their_relaxation_afterwards_kJ_per_mol": {"the rest": -70, "the ligand": 0}}, "ceilings_on_the_rate": {"method": "A rough ceiling, as no path was searched: the equilibrium constant, times the rate at which the two products would rejoin if every collision of hard spheres 5 Å across did so, and at most kT/h. A barrier to rejoining, a change of spin or the need to line up makes the real rate lower, perhaps by powers of ten. It's the forward rate alone, in the high-pressure limit, so a small molecule at a reactor's pressure can be far slower, and a surface far faster. The rates aren't checked against measurements, and an error of 10 kJ/mol changes one 8-fold at 300 °C. The methods share their entropies, whose error can be tenfold too, and isn't in the spread.", "200 °C": {"log10_of_the_rate_per_s": {"ωB97M-V": -19.4, "PBE0-D3(BJ)": -20.7, "r²SCAN-D4": -22.0, "ωB97M(2)": -20.7, "CCSD(T)": -20.1}, "spread_across_methods_in_powers_of_ten": 2.6, "in_ωB97M-V": {"set_by": "the products' parting", "ΔH_kJ_per_mol": 335, "log10_of_the_prefactor_of_exp(−ΔH/RT)_per_s": 17.6}}, "300 °C": {"log10_of_the_rate_per_s": {"ωB97M-V": -13.0, "PBE0-D3(BJ)": -14.1, "r²SCAN-D4": -15.1, "ωB97M(2)": -14.1, "CCSD(T)": -13.6}, "spread_across_methods_in_powers_of_ten": 2.1, "in_ωB97M-V": {"set_by": "the products' parting", "ΔH_kJ_per_mol": 335, "log10_of_the_prefactor_of_exp(−ΔH/RT)_per_s": 17.6}}, "400 °C": {"log10_of_the_rate_per_s": {"ωB97M-V": -8.5, "PBE0-D3(BJ)": -9.4, "r²SCAN-D4": -10.3, "ωB97M(2)": -9.4, "CCSD(T)": -9.0}, "spread_across_methods_in_powers_of_ten": 1.8, "in_ωB97M-V": {"set_by": "the products' parting", "ΔH_kJ_per_mol": 335, "log10_of_the_prefactor_of_exp(−ΔH/RT)_per_s": 17.5}}}, "species": [{"species": "TaCl4I", "name": "tetrachloroiodotantalum", "formula": "Cl4ITa", "spin": "singlet", "starts_relaxed": {"by the learned potential": 16, "by DFT, until clearly higher": 4}, "in_PBE0-D3(BJ)": {"bonds_to_the_centre": [{"ligand": "Cl", "count": 2, "distances_Å": {"Ta–Cl": 2.265}, "bond_order": 1.06, "relaxed_force_constant_N_per_m": 244, "ligand's_intrinsic_charge_e": -0.23}, {"ligand": "Cl", "count": 2, "distances_Å": {"Ta–Cl": 2.311}, "bond_order": 0.96, "relaxed_force_constant_N_per_m": 224, "ligand's_intrinsic_charge_e": -0.3}, {"ligand": "I", "count": 1, "distances_Å": {"Ta–I": 2.639}, "bond_order": 1.15, "relaxed_force_constant_N_per_m": 153, "ligand's_intrinsic_charge_e": -0.13}], "angles_degrees": {"Cl–Ta–Cl": [90, 122, 180], "Cl–Ta–I": [90, 119]}, "centre's_charge_e": {"intrinsic": 1.19, "Bader": 2.47}, "dipole_moment_D": 0.46, "highest_filled_level_eV": -8.07, "orbital_gap_eV": 4.35, "zero_point_energy_kJ_per_mol": 15.4, "entropy_at_298_K_J_per_mol_K": 425, "strongest_harmonic_infrared_bands_[cm⁻¹,km/mol]": [[174, 6], [205, 21], [344, 8], [369, 169], [406, 136]], "atoms_Å": "Ta 0.000 0.000 0.000; Cl -1.382 -1.769 0.303; Cl -1.419 1.326 1.253; Cl 1.416 -1.324 -1.258; Cl -0.238 1.408 -1.757; I 1.941 0.430 1.736"}}, {"species": "TaCl3I", "name": "trichloroiodotantalum", "formula": "Cl3ITa", "spin": "doublet", "⟨S²⟩_in_ωB97M-V": 0.753, "starts_relaxed": {"by the learned potential": 16, "by DFT, until clearly higher": 5}, "in_PBE0-D3(BJ)": {"bonds_to_the_centre": [{"ligand": "Cl", "count": 3, "distances_Å": {"Ta–Cl": 2.263}, "bond_order": 1.06, "relaxed_force_constant_N_per_m": 278, "ligand's_intrinsic_charge_e": -0.28}, {"ligand": "I", "count": 1, "distances_Å": {"Ta–I": 2.623}, "bond_order": 1.15, "relaxed_force_constant_N_per_m": 193, "ligand's_intrinsic_charge_e": -0.2}], "angles_degrees": {"Cl–Ta–Cl": [104, 123], "Cl–Ta–I": [104, 119]}, "centre's_charge_e": {"intrinsic": 1.04, "Bader": 2.1}, "centre's_intrinsic_spin_population": 0.91, "dipole_moment_D": 0.28, "highest_filled_level_eV": -5.7, "orbital_gap_eV": 2.48, "zero_point_energy_kJ_per_mol": 11.1, "entropy_at_298_K_J_per_mol_K": 410, "strongest_harmonic_infrared_bands_[cm⁻¹,km/mol]": [[114, 1], [213, 21], [398, 108], [406, 96]], "atoms_Å": "Ta 0.000 0.000 0.000; Cl 0.691 -1.996 -0.814; Cl -2.163 0.432 0.505; Cl 0.497 1.475 -1.642; I 1.245 0.215 2.299"}}, {"species": "Cl", "name": "chlorine atom", "formula": "Cl", "smiles": "[Cl]", "spin": "doublet", "⟨S²⟩_in_ωB97M-V": 0.752}], "run_times": ["search over shapes, conformers and spins, with the learned potential OrbMol-v2, 2 runs (5 to 6 atoms): 13 to 14 s each on 4 vCPUs (AMD EPYC, Intel Xeon).", "PBE0-D3(BJ) relaxations and vibrations, in the DFT code (6 atoms): 692 s on 8 vCPUs (AMD EPYC).", "single points in four functionals, with PBE0's charges and bond orders, in the DFT code (6 atoms): 125 s on 8 vCPUs (AMD EPYC).", "PBE0-D3(BJ) relaxations and vibrations, in the DFT code, 2 runs (1 to 5 atoms): 5 to 2,681 s each on 4 vCPUs (AMD EPYC, Intel Xeon).", "single points in four functionals, with PBE0's charges and bond orders, in the DFT code, 2 runs (1 to 5 atoms): 7 to 261 s each on 4 vCPUs (AMD EPYC, Intel Xeon).", "PBE0 single points without and with spin–orbit coupling, in the DFT code, 3 runs (2 to 6 atoms): 3 to 83 s each on 4 vCPUs (AMD EPYC).", "CCSD(T) in a triple-zeta basis, and MP2 in a quadruple-zeta one, in the DFT code, 2 runs (5 to 6 atoms): 120 to 584 s each on 16 vCPUs (AMD EPYC).", "CCSD(T) in a triple-zeta basis, and MP2 in a quadruple-zeta one, in the DFT code (1 atoms): 4 s on 4 vCPUs (AMD EPYC).", "PBE0-D3(BJ) single points of the two unrelaxed fragments, in the DFT code (5 atoms): 45 s on 4 vCPUs (AMD EPYC)."]}